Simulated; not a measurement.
{"formula": "Ta4GaGe", "space_group": "P4/mcc", "property": "optical response and colour of a metal", "method": {"name": "r²SCAN", "program": "dft", "known_error": "In our tests on 21 metals, its reflectance near 633 nm missed the measured one by 4 percentage points in the median, but by 19 to 28 in copper, TiN and AuAl₂, and in an earlier test by 38 in VN."}, "notes": ["The spectrum is that of independent particles, without local fields or spin–orbit coupling. The free electrons' damping isn't calculated, but taken as 0.1 eV. The transitions between bands are smeared by 0.1 eV, and their lifetimes, which would smooth peaks and dips, are left out.", "A reflectance is a flat surface's at normal incidence, and the colour is that of its mirror reflection in daylight. They and ε are means over polarisations. The film is free-standing and has that mean ε, and the sunlight is AM1.5G. The sphere is far smaller than the wavelength, and a value for a range is a mean over photon energy.", "The lowest plasmon is taken as the first energy at which ε₁ rises through zero with an ε₂ under 2, or under 5 if that zero is sharp. The strongest peak of energy loss can lie far higher. Over 8 eV ε₁ often grazes zero, so the plasmon can be many eV wide, and another zero could have counted. Its energy hasn't been tested against measurement."], "values": {"unscreened_plasma_energy_of_free_electrons_eV": 3.51, "least_unscreened_plasma_energy_over_polarisations_eV": 2.35, "polarisation_of_plasmon_and_onset": "along c", "lowest_plasmon_eV": 20.24, "interband_onset_eV": null, "reflectance_percent": {"450 nm": 51, "550 nm": 51, "633 nm": 51, "650 nm": 51}, "permittivity_at_633_nm": {"ε1": 7.1, "ε2": 22}, "interband_ε2": {"0.5 eV": 45, "0.75 eV": 33, "1 eV": 24, "1.25 eV": 23, "1.5 eV": 23, "2 eV": 22, "3 eV": 18, "5 eV": 9.8}, "colour_CIELAB": {"L*": 77, "a*": 0, "b*": 0, "C*": 0}, "sunlight_absorbed_by_an_opaque_piece_percent": 46, "daylight_through_a_10_nm_film_percent": 20, "width_of_hyperbolic_range_eV": 0.0, "absorption_of_a_small_sphere_in_water_um2_per_um3": {"400 to 700 nm": 11, "700 to 1350 nm": 5.2}, "mean_interband_ε2_from_800_to_2500_nm": 28}, "structure": {"cell": {"a": 6.241, "c": 5.155}, "sites": [["Ta", "8m", 0.159, 0.3415, 0], ["Ga", "2a", 0, 0, 0.25], ["Ge", "2c", 0.5, 0.5, 0.25]], "relaxed_in": "r²SCAN", "starting_structure": "a calculated one from the Alexandria database"}, "ground_state": {"method": "r²SCAN", "program": "dft", "energy_above_hull_meV_per_atom": 37, "magnetic_order": "none"}, "notes_on_the_results": {"notes": ["The free electrons' plasma energy is 3.51 eV (2.3 across c and 5.1 along c). The plasmon is given for light polarised along c, where the crystal conducts best. That polarisation's ε₁ first rises through zero at 1.27 eV, but with an ε₂ of 16 that is too damped to count as a plasmon. The lowest zero that is sharp, or has little loss, is the plasmon at 20.24 eV.", "For light polarised along c, the ε₂ of the transitions between bands is already over 1 at 0.3 eV, the lowest energy that is looked at, so no onset is given. A clear window, in which it stays under 1 just above the plasmon, is looked for only where the plasmon lies under 5 eV.", "At 633 nm, depending on the polarisation, it reflects 54% across c and 46% along c, a contrast of 8 points.", "The absorption of a small sphere of it in water has no strong, clear peak between 0.5 and 5 eV, but rises to 45 μm² per μm³ by 5 eV. The sphere's plasmon needs ε₁ near −3.5 and a small ε₂.", "From 3.66 eV to 4.49 eV, ε₁ is negative for one polarisation and positive for another, and that is the widest of several such stretches. But to count as hyperbolic it has to be larger in size than ε₂ in both, and no such range is 0.05 eV wide. Within that stretch it comes nearest at 4.16 eV, where ε is −0.66 + 11i across c and 2.4 + 10i along c."]}, "run_times": {"this_property": ["r²SCAN single point with independent-particle optics (12 atoms, 300 k-points, 150-point k-mesh for the optics, 180 bands, k·p interpolation between the k-points): 99 s on 4 vCPUs (AMD EPYC)."]}}